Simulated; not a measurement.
{"formula": "GeSe", "space_group": "R-3m", "property": "effective masses", "method": {"name": "r²SCAN+rVV10 without spin–orbit coupling or phonons, as the bare bands' conductivity masses, averaged over each edge's carriers at 300 K", "program": "The DFT code and BoltzTraP2 26.3.1"}, "notes": ["A carrier's mass is the harmonic mean over directions.", "The distance to the next band is the least at one k-point, among the states within 0.1 eV of the edge.", "Coordinates of k are in the reciprocal axes of the conventional cell."], "caution": "Some of these results are doubtful; see the notes after them.", "structure": {"cell": {"a": 3.757, "c": 23.292}, "sites": [["Ge", "6c", 0, 0, 0.1252], ["Se", "6c", 0, 0, 0.4012]], "relaxed_in": "r²SCAN+rVV10", "starting_structure": "a calculated one from the Alexandria database"}, "values": {"electron_mass_mₑ": 0.29, "electron_masses_by_direction_mₑ": {"in the ab plane": 0.24, "along c": 0.43}, "electron_density_of_states_mass_mₑ": 1.2, "effective_density_of_conduction_states_at_300_K_per_cm3": 3.5e+19, "conduction_bottom_at": "zone-boundary point k = (0, 0.5, 1)", "distance_to_the_next_conduction_band_eV": 0.37, "hole_mass_mₑ": 0.52, "hole_masses_by_direction_mₑ": {"in the ab plane": 0.63, "along c": 0.38}, "hole_density_of_states_mass_mₑ": 1.0, "effective_density_of_valence_states_at_300_K_per_cm3": 2.5e+19, "valence_top_at": "near k = (0.02, 0.01, 0)", "distance_to_the_next_valence_band_eV": 2.42}, "ground_state": {"method": "r²SCAN+rVV10", "program": "dft", "energy_above_hull_meV_per_atom": 0, "magnetic_order": "none"}, "notes_on_the_results": {"notes": ["The gap of these bands, 0.10 eV, is well under HSE06's with spin–orbit coupling, 0.22, so a light band's mass is probably too light.", "The remaining notes are on the crystal's structure and ground state.", "In r²SCAN+rVV10, a gap as narrow as this crystal's is often half the real one, or less."], "on_the_method": {"known_error": "These bands' gap is far from HSE06's, which our tests don't cover, and a light band's mass can then be off by a factor of two or more."}}, "run_times": {"this_property": ["r²SCAN+rVV10 single point with band energies, 7 runs (4 atoms, 256 k-points): from 6 s (bands at 164 k-points) to 12 s (bands at 320 k-points) on 4 vCPUs (AMD EPYC), summing to 57 s.", "BoltzTraP2, band interpolation and Boltzmann transport (4 atoms, 3 bands, 713 irreducible k-points): 36 s on 4 vCPUs (Intel Xeon).", "Together these used 6.2 vCPU-minutes."]}}